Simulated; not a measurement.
{"formula": "LaInO3", "space_group": "Pnma", "property": "point defect", "of": {"defect": "O vacancy", "site": ["O", "4c", 0.4552, 0.25, 0.6129]}, "method": {"name": "DD-RSH-CAM supercell at one k-point, with the atoms held where r²SCAN left them after a search in PBEsol, and corrected for its size", "program": "VASP 6.6.1, with our DFT code for the band gap and the permittivities, and pydefect 0.10.1 for the correction", "known_error": "Seven anion vacancies' levels were 0.2 eV from measured ones on average."}, "notes": ["The remaining notes are on the crystal's structure and ground state.", "The gap in r²SCAN is typically 20 to 30% too narrow, by our tests."], "caution": "Some of these results are doubtful; see the notes after them.", "structure": {"cell": {"a": 5.95, "b": 8.251, "c": 5.735}, "sites": [["La", "4c", 0.0533, 0.25, 0.4845], ["In", "4a", 0, 0, 0], ["O", "4c", 0.4552, 0.25, 0.6129], ["O", "8d", 0.1983, 0.5597, 0.696]], "relaxed_in": "r²SCAN", "starting_structure": "a measured one from the Crystallography Open Database"}, "values": {"host_band_gap_eV": 5.28, "stable_charges": [2, 1, 0], "further_charges_may_be_stable": true, "transition_levels": [{"charges": "+2/+1", "above_valence_band_eV": 3.43, "below_conduction_band_eV": 1.85}, {"charges": "+1/0", "above_valence_band_eV": 3.6, "below_conduction_band_eV": 1.68}]}, "ground_state": {"method": "r²SCAN", "program": "our DFT code", "energy_above_hull_meV_per_atom": 0, "magnetic_order": "none"}, "notes_on_the_results": {"notes": ["Charges from +2 to 0 were calculated, in a supercell of 80 atoms whose images lie 11.5 Å apart. There, at one mean-value k-point, away from Γ, VASP relaxed seven defect structures with PBEsol, and then, with r²SCAN, the best at each charge that the defect held. A relaxation stops, often at its first step in the second functional, once it is predicted to gain under 4 meV more in the first or 8 meV in the second, and that gain is counted. One that runs out of steps may have up to 50 meV left. The size correction (after Kumagai and Oba) uses a static permittivity of 22 to 28 by axis. Of two sites it is on the one that is lowest at a charge of +2, by 0.02 eV in PBEsol. Its other charges were started only there, and on another site its levels may differ.", "VASP then ran DD-RSH-CAM on three of the defect's structures and on the perfect cell, with the atoms held. Those are the states that were stable in r²SCAN or might become so, and the hybrid hasn't tested any other charge. The valence-band top is the perfect cell's highest level, moved by r²SCAN's step from its k-point to the true top, and the gap of 5.3 eV is DD-RSH-CAM's by our DFT code. DD-RSH-CAM's share of exact exchange falls from 100% at short range to 22% at long range, which is the inverse of the crystal's electronic permittivity, and is half way between at 0.3 Å.", "As the Fermi level rises through the gap, the defect's charge goes from +2 to +1, then 0. (+2/+1) lies 3.43 eV above the valence-band top and 1.85 eV below the conduction-band bottom. (+1/0) lies 3.60 eV above the valence-band top and 1.68 eV below the conduction-band bottom. No negative state was found to be stable in the gap.", "Counting from the valence-band top, the study from r²SCAN's energies, in HSE06's gap of 4.3 eV, has (+2/+1) at 2.67 eV; (+1/0) at 2.79 eV. That puts (+2/+1) 1.63 eV and (+1/0) 1.51 eV below HSE06's conduction-band bottom.", "At a charge of +2, its 2 nearest In (at first 2.18 Å away) move about 0.2 Å outwards, and its 2 nearest La (at first 2.38 to 2.50 Å away) move about 0.15 Å outwards. At a charge of +1, with one unpaired electron, its 2 nearest In (at first 2.18 Å away) move by under 0.05 Å on average, and its 2 nearest La (at first 2.38 to 2.50 Å away) move about 0.1 Å outwards. At a charge of 0, its 2 nearest In (at first 2.18 Å away) move about 0.25 Å inwards, and its 2 nearest La (at first 2.38 to 2.50 Å away) move about 0.15 Å outwards.", "No run was made at a negative charge, since the search stops where PBEsol shows no level of the defect's own for more electrons, so such a state isn't ruled out.", "The charge +1 is stable by only 0.08 eV, which is within this method's error, so it may not be stable at all. In our tests on nine oxides of Zn, Cd or main-group metals, DD-RSH-CAM's gap was always wider than the measured one, by 0.7 eV on average. So this gap may be too wide, and levels may lie nearer one edge or both than is given.", "The remaining notes are on the crystal's structure and ground state.", "Only estimates put some other structures of this formula higher, so one may still be lower. They rest partly on a stored DFT result in our DFT code's r²SCAN, and partly on structures that a learned potential relaxed, and DFT didn't."]}, "run_times": {"this_property": ["Our DFT code, r²SCAN DFPT permittivity and Born charges with their ground state (20 atoms, 36 k-points, further k-points of its own for the field's response): 65 s on 4 vCPUs (Intel Xeon).", "Our DFT code, RPA@r²SCAN dielectric matrix at one q-point with its ground state (20 atoms, 2 k-points, 1,174 empty bands, 150 eV screening cutoff): 25 s on 16 vCPUs (AMD EPYC).", "Our DFT code, DD-RSH-CAM single point (20 atoms, 24 k-points): 38 s on 16 vCPUs (AMD EPYC).", "Our DFT code, DD-RSH-CAM's screened stand-in single point with band energies (20 atoms, 24 k-points, bands at 2 k-points): 77 s on 16 vCPUs (AMD EPYC).", "Our DFT code, r²SCAN single point (20 atoms, 36 k-points): 11 s on 4 vCPUs (Intel Xeon 6975P-C).", "Our DFT code, HSE06 single point with band energies (20 atoms, 24 k-points, bands at 2 k-points): 52 s on 16 vCPUs (AMD EPYC).", "Our DFT code, r²SCAN single point with band energies (20 atoms, 64 k-points, bands at 4 k-points): 9 s on 4 vCPUs (AMD EPYC 9R45).", "Our DFT code, r²SCAN DFPT Γ-point phonons, permittivity and Born charges with their ground state (20 atoms, 36 k-points, further k-points of its own for the field's response): 1.9 min on 4 vCPUs (AMD EPYC 9R45).", "pydefect, finite-size charge corrections, 9 runs: 2 to 3 s each on 4 vCPUs, summing to 21 s.", "Its runs, timed or not, include those on the perfect crystal, and the semilocal search for the defect's structures."]}}